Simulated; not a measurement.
{"film": "amorphous InGaZnO₄ (cooled at 3 K/ps)", "defect": "two H in an oxygen vacancy", "series": "Pairs of H in oxygen vacancies in amorphous InGaZnO₄ (cooled at 3 K/ps), from site to site", "method": "Plane-wave PAW DFT in our DFT code, at the one k-point (¼, ¼, ¼) and at the film's own fixed lattice. r²SCAN found the structures, with the middle of a smooth cutoff at 330 eV in the searches and then at 540 eV. HSE06, DD-PBE0 and HISS are single points at those structures, at 510 eV. DD-PBE0 has 1/ε∞ = 0.275 of exact exchange, by the film's calculated ε∞, and HISS is a double range-separated hybrid. An even number of electrons was relaxed without spin, and then tested for a lower magnetic state in r²SCAN, but in the hybrids only at saddles with a narrow gap. \"HSE06, relaxed\" is no single point, but has each structure converged again in HSE06. At each charge DFT relaxed starting structures about the site, and for a full shell that stayed there a learned potential proposed more. The lowest form at the site was taken, which needn't be the lowest in the cell. Where hops were searched, it then settled, step by step, into any lower minimum that it reaches with its electrons kept, either over less than 0.2 eV or, if that minimum is no hop away, by a way no higher than its lowest hop. Values are for the settled form unless they say otherwise. At charge 0 only forms with both H on metals were searched, and others may lie lower. At +2, which was searched less widely, the pair is H₂, or one H on metal with a hydroxyl near it. A formation energy has the Fermi level at the conduction edge, counts O from ½O₂ and H from ½H₂ at rest, and has Kumagai and Oba's correction for a charge's images. A level (q/q′) is the Fermi level at which those charges tie. Levels are counted from the same method's conduction edge in the perfect cell, with its atoms at rest, so a negative one is in the gap and a positive one in the band. That edge is at Γ, from a 2×2×2 mesh. Electrons that spread over more than a quarter of the atoms are the band's, and give no value. Atoms' shares and charges, lengths and harmonic wavenumbers are r²SCAN's. A free energy adds the ideal gas and three modes for each atom that comes or goes, and no other change in the film's vibrations or edges. To see whether the glass itself had relaxed, each full shell's form was undone, with any missing O put back in the best of up to 25 holes. A form one hop away wasn't, and may include such a gain. It's the end of one of the lowest few hops, and others may end lower. In, Ga and Zn count as bonded to O within 2.65, 2.35 and 2.5 Å, and to H within 2.45, 2.2 and 2.25. A bond to O is broken or made if it passes that by 0.15 Å on both sides. Coordinates are in Å from the O, the vacant site, the H or the middle of two H.", "film's_making": "The film is modelled by 8 cubic, periodic and stoichiometric cells of 168 atoms, with no surface and no hydrogen of their own. A learned potential cooled each from a melt, at 3 K/ps from 1,900 to 700 K, at no pressure. r²SCAN relaxed the cells to zero pressure, though a cube keeps a shear stress of about 1 GPa, and aged them: it put a vacancy (neutral, and +2) or a proton at each O, or a hydride beside each metal atom, relaxed, undid that and relaxed again, and kept any form that was over 0.04 eV lower with no O–O or metal–metal bond. A wider search can still find lower ones. A sputtered or ALD film isn't made so, and its structure may differ.", "known_errors": "At 34 sites r²SCAN's search was repeated with twice the effort and another seed. Of their 60 forms, 49 kept their energy within 0.05 eV. Seven came out lower, by up to 0.4 eV (about 30% of r²SCAN's gap), and four higher, by up to 0.75. Forms in five compositions were relaxed again in cells eight times as large, in r²SCAN at the lower cutoff and with no new search. Some bare vacancies then gave their electrons to the band, and fell by 0.4 to 1.5 eV (30% of r²SCAN's gap or more), so the small cell can hold forms that a film wouldn't. They were all three neutral ones whose filled level lay within 0.3 eV of the conduction edge, three of 13 from there to 0.7, and seven of nine at +1 within 0.6, but none of 13 deeper forms. With electrons kept at the defect, 39 levels moved by 0.05 eV (root mean square; 4% of that gap), and 81 formation energies by 0.06, but 20 others, in which more than five atoms move over 0.5 Å, by 0.18 (15%). At the same structures, 16 r²SCAN levels differed in VASP by 0.04 eV, and 40 formation energies by 0.07 (root mean squares; 3 and 5% of the gap). From each method's conduction edge, 29 levels lay on average 0.57 eV higher in r²SCAN than in the RPA with G₀W₀'s edge, and 0.40 higher in HSE06 (19 and 14% of G₀W₀'s gap). DD-PBE0's and HISS's differed from the RPA's by 2 and 5% of it (root mean squares), though their gaps are 17% wider.", "lab_check": "We found no measured thermodynamic level or formation energy of this defect in an amorphous film, so those and their trends with composition are unchecked. HSE06's gap of amorphous InGaZnO₄ is 21% under measured ones, and DD-PBE0's and HISS's are 8 to 9% over.", "cell": {"atoms": "In24 Ga24 Zn24 O96", "side_Å": 12.8, "film's_density_g/cm³": 5.88}, "site": "cell 8, site 93 (In2GaZn), an O that was chosen at random, apart from its cell's others", "that_O_in_the_perfect_film": {"its_metals_(and_how_many_O_each_has)": "Ga at 1.85 Å (4 O), Zn at 1.96 Å (4 O), In at 2.16 Å (5 O), In at 2.38 Å (6 O)", "Bader_charge_e": -1.3, "electron's_potential_energy_over_the_mean_at_O_eV": -0.63, "atoms_within_3.5_Å_xyz": "O 0.00 0.00 0.00; Ga 1.29 -0.64 1.16; Zn -0.11 1.96 0.12; In -1.94 -0.60 0.74; In -0.04 -1.10 -2.11; O -1.83 -1.55 -1.12; O 2.03 -0.40 -2.14; O 2.28 -1.97 0.40; O -1.66 0.92 2.39; O 2.76 0.54 1.22; O 0.77 -1.14 2.80; O 0.89 2.53 1.69; O 1.50 2.71 -0.82; O -0.17 1.41 -2.89; Zn 1.73 1.48 -2.33; O -1.61 2.79 -0.64"}, "cell's_gap_eV": {"r²SCAN": 1.43, "HSE06": 2.55, "DD-PBE0": 3.5, "HISS": 3.5, "HSE06, relaxed": 2.6}, "calculated_static_permittivity_in_the_correction": 12.8, "charges": [{"charge": "+2", "starting_structures": "31", "hydrogen_is": "one H on metal and a hydroxyl", "hydrogen": [{"nearest_O_Å": 2.696, "its_metals": "Ga at 1.67 Å (3 O), Zn at 1.97 Å (3 O), In at 2.27 Å (4 O)", "other_H_Å": 3.988, "Bader_charge_e": -0.49}, {"nearest_O_Å": 0.976, "next_O_Å": 2.15, "between_those_O_Å": 3.06, "nearest_O's_metals": "Ga at 1.94 Å (4 O), In at 2.29 Å (5 O), In at 2.59 Å (6 O)", "other_H_Å": 3.988, "Bader_charge_e": 0.59}], "from_the_chosen_site_Å": 1.76, "film's_change": {"furthest_move": "In by 0.73 Å", "move_over_0.5_Å": "1 In and 1 O", "bonds_broken": "1 In–O", "bonds_made": "2 In–O"}, "atoms_within_3.5_Å_xyz": "O -1.68 0.24 -0.50; In -0.10 0.72 -1.77; H 0.05 1.80 0.85; H -0.05 -1.80 -0.85; O 0.36 -1.52 -1.69; Ga 1.26 1.06 1.74; O 2.20 -0.25 0.91; In -2.07 1.14 1.32; O -0.08 -2.51 1.17; O 1.95 1.32 -1.56; Ga 1.69 -1.99 1.26; Zn -3.09 -1.11 -0.91; O 0.69 0.44 3.34", "H's_wavenumbers_cm⁻¹": [3547, 1433, 1022, 832, 746, 736], "formation_energy_eV": {"r²SCAN": 3.46, "HSE06": 3.78, "DD-PBE0": 4.61, "HISS": 4.86, "HSE06, relaxed": 3.84}, "of_which_the_images'_correction_in_r²SCAN_eV": 0.43, "to_add_for_a_free_energy_eV": {"for its O, against 0.2 bar of O₂": {"100 °C": -0.4}, "for its H, against 0.05 bar of H₂": {"100 °C": 0.75}, "note": "Those two gases can't be in equilibrium together. In H₂, water sets a far lower potential for O, which wasn't calculated."}}, {"charge": "+1", "starting_structures": "2, of which 2 gave electrons to the conduction band", "no_form": "r²SCAN found none here, and the hybrids weren't tried."}, {"charge": "0", "starting_structures": "39", "hydrogen_is": "two H on metals", "hydrogen": [{"nearest_O_Å": 2.726, "its_metals": "Zn at 1.65 Å (3 O), Ga at 1.76 Å (3 O)", "other_H_Å": 2.275, "Bader_charge_e": -0.5}, {"nearest_O_Å": 2.509, "its_metals": "Ga at 1.72 Å (3 O), In at 1.91 Å (4 O)", "other_H_Å": 2.275, "Bader_charge_e": -0.47}], "from_the_chosen_site_Å": 0.71, "film's_change": {"furthest_move": "O by 0.69 Å", "move_over_0.5_Å": "1 O", "bonds_broken": "1 Zn–O", "bonds_made": "1 Zn–O"}, "H's_wavenumbers_cm⁻¹": [1668, 1462, 1081, 941, 752, 669], "formation_energy_eV": {"r²SCAN": 4.71, "HSE06": 4.63, "DD-PBE0": 4.66, "HISS": 4.94, "HSE06, relaxed": 4.63}, "to_add_for_a_free_energy_eV": {"for its O, against 0.2 bar of O₂": {"100 °C": -0.4}, "for its H, against 0.05 bar of H₂": {"100 °C": 0.64, "250 °C": 0.88}, "note": "Those two gases can't be in equilibrium together. In H₂, water sets a far lower potential for O, which wasn't calculated."}}], "level_(+2/0)_from_the_conduction_edge_eV": {"r²SCAN": 0.62, "HSE06": 0.43, "DD-PBE0": 0.03, "HISS": 0.04, "HSE06, relaxed": 0.39}, "stable_charge_at_the_conduction_edge,_before_any_hop": {"r²SCAN": "+2", "HSE06": "+2", "DD-PBE0": "+2", "HISS": "+2", "HSE06, relaxed": "+2"}, "those_methods_agree_on_it": true, "formation_energy_of_this_site's_vacancy_with_no_H,_before_any_settling_elsewhere,_by_charge_eV": {"+2": {"r²SCAN": 5.08, "HSE06": 5.26, "DD-PBE0": 6.09, "HISS": 6.3, "HSE06, relaxed": 5.33}, "0": {"r²SCAN": 3.83, "HSE06": 3.62, "DD-PBE0": 3.68, "HISS": 4.05, "HSE06, relaxed": 3.62}}, "energy_of_filling_it_from_H₂,_for_each_H,_with_electrons_at_the_conduction_edge_eV": {"from charge 0 to 0": {"r²SCAN": 0.44, "HSE06": 0.51, "DD-PBE0": 0.49, "HISS": 0.44, "HSE06, relaxed": 0.5}, "from charge +2 to 0": {"r²SCAN": -0.19, "HSE06": -0.31, "DD-PBE0": -0.72, "HISS": -0.68, "HSE06, relaxed": -0.35}}, "note_on_the_runs": "A run of rough relaxations has up to four, with the time of all and the steps of the longest.", "run_times": ["rough r²SCAN relaxations of a search, in our DFT code, 23 runs (168 to 169 atoms): 49 to 800 s each on 8 vCPUs (AMD EPYC, Intel Xeon).", "relaxations with a learned potential, and not DFT, 2 runs (169 atoms): 7 to 8 s each on one shared H100.", "r²SCAN relaxation and single point, in our DFT code, 5 runs (168 to 169 atoms): 213 to 382 s each on 8 vCPUs (AMD EPYC, Intel Xeon).", "single points in HSE06, DD-PBE0, HISS, with the search for lower states, in our DFT code, 3 runs (168 to 169 atoms): 41 to 59 s each on one H200.", "HSE06 relaxation and single point, in our DFT code (169 atoms): 29 s on one H100.", "r²SCAN force constants by finite differences, in our DFT code, 3 runs (168 to 169 atoms): 256 to 602 s each on 8 vCPUs (AMD EPYC).", "HSE06 relaxation and single point, in our DFT code, 2 runs (168 to 169 atoms): 24 to 29 s each on one H200.", "the molecule O₂ in each method, in our DFT code (2 atoms): 256 s on 8 vCPUs (AMD EPYC).", "the molecule H₂ in each method, in our DFT code (2 atoms): 149 s on 8 vCPUs (AMD EPYC).", "single points in r²SCAN, HSE06, DD-PBE0, HISS, with the search for lower states, in our DFT code (168 atoms): 112 s on one H200.", "single points in HSE06, with the search for lower states, in our DFT code (168 atoms): 37 s on one H200."]}